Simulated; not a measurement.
{"formula": "Y6Co2Zn", "space_group": "Immm", "property": "magnetic ground state among collinear orders", "method": {"name": "r²SCAN", "program": "dft", "known_error": "On metals of V to Ni other than oxides and halides in our tests, it told rightly whether a magnet has a net moment or is an antiferromagnet in 82 of 96, made strong magnets' net moments 14% too large on average, and gave moments to 13 of 22 that have no magnetic order. Its competing phases and elements may have used one too. Put on one zero, their energies agreed within 0.13 meV per atom in nine of ten, but about one magnetic run in fifty ended in another state."}, "notes": ["The moments are spins alone, and a site's is that within a sphere whose radius is about 0.4 of its atom's shortest bond.", "A label such as Y1 counts that element's sites, in the structure's order.", "r²SCAN puts the magnetic metals Cr, Fe and Co too low in energy beside many of their compounds, so one that has been made can seem unstable, most of all where that element is among its competing phases.", "r²SCAN can give a metal moments that are too large, or that the real one lacks, and can choose the wrong order."], "caution": "Some of these results are doubtful; see the notes after them.", "structure": {"cell": {"a": 9.391, "b": 9.601, "c": 9.925}, "sites": [["Y", "8l", 0, 0.2986, 0.2279], ["Y", "8m", 0.2019, 0, 0.1802], ["Y", "8n", 0.285, 0.3177, 0], ["Co", "4g", 0, 0.1184, 0], ["Co", "4i", 0, 0, 0.3911], ["Zn", "2b", 0, 0.5, 0.5], ["Zn", "2d", 0.5, 0, 0.5]], "relaxed_in": "r²SCAN", "starting_structure": "a calculated one from the Open Quantum Materials Database"}, "values": {"magnetic_order": "antiferromagnetic", "kind_of_order_is_decided_in_this_method": false, "net_moment_μB_per_formula_unit": 0.0, "site_moments_μB": {"Y1": [0.14, -0.14], "Y2": [0.09, -0.09], "Y3": [0.04, -0.04], "Co1": [1.13, -1.13], "Co2": [1.21, -1.21]}, "list_of_orders": [{"order": "the ground state's order (spins opposed in none of the Co1–Co2 pairs at 4.04 Å and all at 6.06 Å)", "energy_meV_per_magnetic_atom": -1.0}, {"order": "parallel spins on Co1 and Co2", "energy_meV_per_magnetic_atom": 0}, {"order": "spins opposed in none of the Co1–Co2 pairs at 4.04 Å and half at 6.06 Å", "energy_meV_per_magnetic_atom": 7.5}, {"order": "spins opposed in all of the Co1–Co2 pairs at 4.04 Å and all at 6.06 Å", "energy_meV_per_magnetic_atom": 26}]}, "ground_state": {"method": "r²SCAN", "program": "dft", "energy_above_hull_meV_per_atom": 20}, "notes_on_the_results": {"notes": ["By their coarse meshes of k-points, the list's energies can be several meV off.", "The magnetic order is undecided, since the lowest states are too close to rank with confidence. One of them has a net moment of 0.4 μB per formula unit, and the values are for another. Spins are parallel out to 4.04 Å, and opposed in all of the Co1–Co2 pairs at 6.05 Å and in none at 6.15 Å. The spins form alternating (100) layers, 4.7 Å apart.", "This is the lowest state found from 19 collinear starts. The list's distances and energies, per Co, are from rougher runs with fewer k-points, on the structure relaxed from parallel spins. With the two compared states relaxed and with the full k-points, this state lies 1.9 meV per Co below the state whose large Co spins are parallel. The list leaves out further states, from +27 up."]}}